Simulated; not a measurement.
{"formula": "K5Te3", "space_group": "I4/m", "property": "Raman spectrum", "method": {"name": "harmonic modes at Γ, from force constants by displacements in r²SCAN+rVV10, and Born charges and Raman tensors by perturbation theory in r²SCAN, with Placzek's formula for a powder's areas at 532 nm and 300 K, off resonance", "program": "The DFT code, with our own scripts for the modes, their symmetries and their areas", "known_error": "In our tests on 40 insulators, half of 110 measured Raman lines were met within 1.4%, and nine in ten within 7%."}, "notes": ["Strongest means of largest area. Widths aren't calculated, and a narrow line may stand taller.", "Only a few kinds of bond are examined in naming a mode's motion, so it may also stretch others.", "The values leave out spin–orbit coupling."], "caution": "Some of these results are doubtful; see the notes after them.", "structure": {"cell": {"a": 13.618, "c": 6.384}, "sites": [["K", "4d", 0, 0.5, 0.25], ["K", "8h", 0.088, 0.2191, 0], ["K", "8h", 0.2749, 0.4094, 0], ["Te", "4e", 0, 0, 0.2797], ["Te", "8h", 0.1558, 0.6561, 0]], "relaxed_in": "r²SCAN+rVV10", "starting_structure": "a measured one from the Crystallography Open Database"}, "values": {"lines_allowed_by_symmetry": 19, "strongest_line_cm-1": null, "strongest_line_percent_of_area": null, "strongest_line_efficiency_1e-9_per_cm_per_sr": null, "total_efficiency_1e-9_per_cm_per_sr": null, "lines": [{"frequency_cm-1": 45, "symmetry": "Eg", "area_percent_of_strongest": null, "kinetic_energy_and_motion": "Te 96%; turns Te₂ groups"}, {"frequency_cm-1": 53, "symmetry": "Eg", "area_percent_of_strongest": null, "kinetic_energy_and_motion": "Te 77%, K 23%"}, {"frequency_cm-1": 53, "symmetry": "Ag", "area_percent_of_strongest": null, "kinetic_energy_and_motion": "Te 99%"}, {"frequency_cm-1": 60, "symmetry": "Bg", "area_percent_of_strongest": null, "kinetic_energy_and_motion": "Te 90%"}, {"frequency_cm-1": 73, "symmetry": "Ag", "area_percent_of_strongest": null, "kinetic_energy_and_motion": "K 100%"}, {"frequency_cm-1": 74, "symmetry": "Eg", "area_percent_of_strongest": null, "kinetic_energy_and_motion": "K 88%"}, {"frequency_cm-1": 83, "symmetry": "Bg", "area_percent_of_strongest": null, "kinetic_energy_and_motion": "Te 87%"}, {"frequency_cm-1": 89, "symmetry": "Ag", "area_percent_of_strongest": null, "kinetic_energy_and_motion": "Te 73%, K 27%"}, {"frequency_cm-1": 91, "symmetry": "Bg", "area_percent_of_strongest": null, "kinetic_energy_and_motion": "K 94%"}, {"frequency_cm-1": 92, "symmetry": "Ag", "area_percent_of_strongest": null, "kinetic_energy_and_motion": "K 97%"}, {"frequency_cm-1": 99, "symmetry": "Bg", "area_percent_of_strongest": null, "kinetic_energy_and_motion": "K 92%"}, {"frequency_cm-1": 103, "symmetry": "Eg", "area_percent_of_strongest": null, "kinetic_energy_and_motion": "K 97%"}, {"frequency_cm-1": 109, "symmetry": "Ag", "area_percent_of_strongest": null, "kinetic_energy_and_motion": "K 77%, Te 23%"}, {"frequency_cm-1": 109, "symmetry": "Bg", "area_percent_of_strongest": null, "kinetic_energy_and_motion": "K 97%"}, {"frequency_cm-1": 122, "symmetry": "Eg", "area_percent_of_strongest": null, "kinetic_energy_and_motion": "K 88%"}, {"frequency_cm-1": 127, "symmetry": "Bg", "area_percent_of_strongest": null, "kinetic_energy_and_motion": "K 99%"}, {"frequency_cm-1": 147, "symmetry": "Ag", "area_percent_of_strongest": null, "kinetic_energy_and_motion": "K 96%"}, {"frequency_cm-1": 166, "symmetry": "Ag", "area_percent_of_strongest": null, "kinetic_energy_and_motion": "Te 98%; stretches Te–Te"}, {"frequency_cm-1": 182, "symmetry": "Bg", "area_percent_of_strongest": null, "kinetic_energy_and_motion": "K 95%"}], "optical_modes_by_where_symmetry_allows_them": {"Raman": "7Ag + 7Bg + 5Eg", "infrared": "4Au + 7Eu", "neither Raman nor infrared": "3Bu"}, "mean_electronic_permittivity": 4.27}, "ground_state": {"method": "r²SCAN+rVV10", "program": "dft", "energy_above_hull_meV_per_atom": 0, "magnetic_order": "none"}, "notes_on_the_results": {"notes": ["In r²SCAN+rVV10 the least direct gap is only 0.49 eV, under our limit of 0.7 eV, below which a response of third order depends strongly on the gap, and may not be converged. So the lines' areas are unsettled, and nothing that rests on them counts as a value.", "Its lines under 50 cm⁻¹ aren't counted among the strongest, in the shares or in the efficiencies. They lie close to the laser's own line, and their areas go nearly as the inverse square of an unsure frequency. As calculated, and in percent of the strongest line above 50 cm⁻¹, the area is under 1 at 45 cm⁻¹.", "By the unsettled areas, the line of largest area above 50 cm⁻¹, at 166 cm⁻¹ and of symmetry Ag, has an efficiency of 34284 × 10⁻⁹ per cm and steradian, and 95% of the area of all the lines above 50 cm⁻¹. Together, they have 35959 × 10⁻⁹ per cm and steradian.", "In the vibration at 166 cm⁻¹, with the largest move of an atom taken as 0.1 Å, the first-order changes of length include +0.20 Å for Te–Te (2.81 Å long) and −0.06 to +0.05 Å for K–Te (3.40 to 3.74 Å long, and changing most at 3.68).", "For the three strongest lines above 50 cm⁻¹ by the unsettled areas, the sites with at least 15% of the kinetic energy are: Te1 (98%) in the Ag line at 166 cm⁻¹; K2 (57%) and K3 (40%) in the Ag line at 92 cm⁻¹; K3 (56%) and K2 (41%) in the Ag line at 147 cm⁻¹. An element's sites are numbered in the structure's order.", "With a least direct gap of only 0.49 eV in r²SCAN+rVV10, the Raman strengths are rough, and in our test a gap of 1.2 eV gave ZnO the wrong strongest line. They grow fast as a gap narrows, so any error in the gap shows in them, and a laser of 2.33 eV that is near the real gap, or above it, gives other strengths, by resonance.", "A separate calculation of its harmonic spectrum, by frozen waves, found no imaginary mode at its own wavevectors.", "The remaining notes are on the crystal's structure and ground state.", "In r²SCAN+rVV10, a gap as narrow as this crystal's is often half the real one, or less."]}, "run_times": {"this_property": ["r²SCAN+rVV10 finite-difference Γ-point phonons with their ground state (16 atoms, 81 k-points): 4.6 min on 16 vCPUs (AMD EPYC).", "r²SCAN DFPT permittivity and Born charges with their ground state (16 atoms, 81 k-points, further k-points of its own for the field's response): 7.7 min on 4 vCPUs (AMD EPYC 9R45).", "r²SCAN DFPT Raman tensors and χ⁽²⁾ with their ground state (16 atoms, 24 k-points, 192-point k-mesh for the density and further k-points of its own for the field's response): 34 min on 16 vCPUs (Intel Xeon).", "Together these used 11 vCPU-hours."]}}